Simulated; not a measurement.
{"formula": "Cu2MgSnSe4", "space_group": "I-4", "property": "point defect", "of": {"defect": "Sb on Sn's site"}, "method": {"name": "HSE06 supercell at one k-point, with the atoms held where r²SCAN left them after a search in PBEsol, and corrected for its size", "program": "VASP 6.6.1, with our DFT code for the band gap and the permittivities, our DFT code for the step to the valence-band top, and pydefect 0.10.1 for the correction", "known_error": "Twenty donors' levels were 0.13 eV from measured ones on average, but the eight deeper than 0.1 eV were 0.3 off and the worst 1.2. Any check of this hybrid's levels against measurement, here or in the notes, used r²SCAN's step from the supercell's highest filled level to the valence-band top. None was repeated with the hybrid's own step, which is used here. That step is calculated in our DFT code, and is taken to be the same in VASP."}, "notes": ["Only the nearest neighbours are listed, so longer bonds may be left out.", "The remaining notes are on the crystal's structure and ground state.", "r²SCAN puts Cu's and Ag's filled d levels too high, so such a compound's gap is typically 0.6 to 1.1 eV too narrow, and can close."], "caution": "Some of these results are doubtful; see the notes after them.", "values": {"host_band_gap_eV": 0.97, "stable_charges": [1, 0], "transition_levels": [{"charges": "+1/0", "above_valence_band_eV": 0.53, "below_conduction_band_eV": 0.44}]}, "structure": {"cell": {"a": 5.754, "c": 11.597}, "sites": [["Cu", "2a", 0, 0, 0], ["Cu", "2c", 0, 0.5, 0.25], ["Mg", "2b", 0, 0, 0.5], ["Sn", "2d", 0, 0.5, 0.75], ["Se", "8g", 0.2267, 0.25, 0.1239]], "relaxed_in": "r²SCAN", "starting_structure": "a calculated one from the Open Quantum Materials Database"}, "ground_state": {"method": "r²SCAN", "program": "our DFT code", "energy_above_hull_meV_per_atom": 21, "magnetic_order": "none"}, "notes_on_the_results": {"notes": ["Charges from +1 to −1 were calculated, in a supercell of 48 atoms whose images lie 10.8 Å apart. There, at one mean-value k-point, away from Γ, VASP relaxed ten defect structures with PBEsol, and then, with r²SCAN, the best at each charge that the defect held. A relaxation stops, often at its first step in the second functional, once it is predicted to gain under 4 meV more in the first or 8 meV in the second, and that gain is counted. One that runs out of steps may have up to 50 meV left. The size correction (after Kumagai and Oba) uses a static permittivity of 12.0 to 12.1 by axis, from our DFT code's perturbation theory with r²SCAN. That functional gives this crystal a direct gap of only 0.27 eV, so the permittivity is a rough one, from a coarse k-mesh that avoids the points of high symmetry.", "VASP then ran HSE06 on three of the defect's structures and on the perfect cell, with the atoms held. Those are the states that were stable in r²SCAN or might become so, and the hybrid hasn't tested any other charge. The valence-band top is the perfect cell's highest level, moved by HSE06's own step from its k-point to the true top, and the gap of 1.0 eV is HSE06's by our DFT code. These values leave out spin–orbit coupling, which narrows the ground state's gap by 0.03 eV. The step from the perfect cell's highest filled level to the valence-band top is 0.28 eV, by two HSE06 runs in our DFT code on r²SCAN's structures: the perfect supercell at its one k-point, and the crystal's own cell on a k-mesh. Having only one k-point shifts that level, usually downwards through the exact exchange, and counting the step from it cancels that error.", "As the Fermi level rises through the gap, the defect's charge goes from +1 to 0. (+1/0) lies 0.53 eV above the valence-band top and 0.44 eV below the conduction-band bottom. No negative state was found to be stable in the gap (though the crossing (0/−1) lies only 0.09 eV inside the conduction band).", "Counting from the valence-band top, the study from r²SCAN's energies, in the same gap, has (+1/0) at 0.61 eV.", "At a charge of +1, it has 4 Se at 2.61 Å, where Sn had 4 Se at 2.58 Å. At a charge of 0, with one unpaired electron and 72% of the atoms' spin on four Se and one Sb, it has 4 Se at 2.67 Å, where Sn had 4 Se at 2.58 Å.", "Not every starting structure settled in the search for a distortion that traps an electron at a charge of +1, so a lower state at a charge of 0 may have been missed."]}, "run_times": {"this_property": ["Our DFT code, r²SCAN single point (8 atoms, 4×4×4 k-mesh): 11 s on 4 vCPUs (AMD EPYC).", "Our DFT code, HSE06 single point with band energies, 2 runs (8 atoms, 75 k-points): 57 s (bands at 1 k-point) and 78 s (bands at 3 k-points) on 16 vCPUs (AMD EPYC).", "Our DFT code, HSE06 single point (8 atoms, 75 k-points): 39 s on 16 vCPUs (AMD EPYC).", "Our DFT code, r²SCAN single point with band energies (8 atoms, 5×5×5 k-mesh, bands at 4 k-points): 13 s on 4 vCPUs (AMD EPYC).", "Our DFT code, r²SCAN DFPT permittivity and Born charges with their ground state (8 atoms, 4×4×4 k-mesh): 3.1 min on 16 vCPUs (AMD EPYC).", "Our DFT code, r²SCAN DFPT Γ-point phonons with their ground state (8 atoms, 4×4×4 k-mesh): 12 min on 16 vCPUs (AMD EPYC).", "pydefect, finite-size charge corrections, 11 runs: 2 to 3 s each on 4 vCPUs (AMD EPYC), summing to 26 s.", "Our DFT code, HSE06 single point of the perfect supercell for the step to the valence-band top (48 atoms, 1 k-point): 30 s on 16 vCPUs (Intel Xeon).", "Our DFT code, HSE06 single point with band edges for the step to the valence-band top (8 atoms, 125 k-points): 35 s on 16 vCPUs (Intel Xeon).", "Its runs, timed or not, include those on the perfect crystal, and the semilocal search for the defect's structures."]}}